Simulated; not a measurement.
{"formula": "Ru4AlSi3", "space_group": "I4/mmm", "property": "orbital make-up of the electronic states", "method": {"name": "r²SCAN, with Löwdin's projections of the states", "program": "our DFT code", "known_error": "In our tests on 61 crystals, our DFT code and VASP agreed within 0.05 eV on a centre and 1 point on a share nine times in ten, but another choice of orbitals often changes a share by 10 to 60% of itself, and typically moves a centre by 0.1 eV, or by 0.3 for an early metal's d and 0.7 for a metal's p."}, "notes": ["Our DFT code projects the states on free atoms' orbitals, made orthogonal by Löwdin's method, and our own script averages over energy, so counts and shares are approximate.", "A shell's centre is the mean energy of the middle 80% of its filled states, over all its element's atoms, and its marks are the means around their 10% and 90% points. Its count includes its share of the bonds, so a formally empty shell has one too.", "Energies are from the Fermi level, and states are counted down to −12 eV, or −17 for Al 3p and Si 3p. A shell may have gaps between its marks, so its centre is a mean and needn't be a level. Weight in a distant band can pull a mark far out, and the centre too.", "Densities of states are of both spins, and are converged to about 5%, except beside narrow peaks and in dips. Those at the Fermi level are averaged over about 0.1 eV, so beside a steep edge they take in its tail.", "The rest of the states lies in shells that aren't named, such as most elements' outer s, or in no orbital, as between the atoms. Most metals' empty p shells aren't projected on, so their neighbours' counts and shares take in part of that weight."], "caution": "The crystal's structure or ground state is in some doubt; see the notes after the results.", "values": {"filled_shells": {"Ru 4d": {"electrons_per_atom": 7.6, "centre_eV": -3.03, "lower_mark_eV": -6.5, "upper_mark_eV": -1.0}, "Al 3p": {"electrons_per_atom": 2.0, "centre_eV": -4.84, "lower_mark_eV": -10.0, "upper_mark_eV": -1.4}, "Si 3p": {"electrons_per_atom": 2.5, "centre_eV": -5.12, "lower_mark_eV": -8.5, "upper_mark_eV": -1.8}}, "states_at_the_fermi_level_per_eV_per_atom": 0.17, "mean_states_per_eV_per_atom_in_ranges_from_the_fermi_level": {"−1.5 to 0 eV": 0.6, "−0.3 to 0 eV": 0.21, "0 to 0.3 eV": 0.16, "0 to 1.5 eV": 0.19}, "shares_at_the_fermi_level_percent": {"Ru 4d": 54, "Si 3p": 17, "Al 3p": 5, "the rest": 25}, "states_at_the_fermi_level_per_eV_per_atom_of_its_element": {"Ru 4d": 0.18, "Al 3p": 0.07, "Si 3p": 0.075}}, "structure": {"cell": {"a": 4.127, "c": 11.706}, "sites": [["Ru", "8g", 0, 0.5, 0.128], ["Al", "2a", 0, 0, 0], ["Si", "2b", 0, 0, 0.5], ["Si", "4e", 0, 0, 0.2474]], "relaxed_in": "r²SCAN", "starting_structure": "a calculated one from the Alexandria database"}, "ground_state": {"method": "r²SCAN", "program": "our DFT code", "energy_above_hull_meV_per_atom": 5, "magnetic_order": "none"}, "notes_on_the_results": {"notes": ["Within 1.5 eV of the Fermi level the density of states, per eV and atom and averaged over about 0.1 eV, is highest (1.09) at the lower end of that range. Within 1.5 eV of the Fermi level it is lowest (0.084) at +0.90 eV.", "The remaining notes are on the crystal's structure and ground state.", "The crystal lies 5 meV per atom above another structure of this formula, one from our own calculations in space group R-3m."]}, "run_times": {"this_property": ["Our DFT code, r²SCAN single point with density of states (8 atoms, 9×9×9 k-mesh, 17×17×17 k-mesh for the density of states): 13 s on 16 vCPUs (AMD EPYC)."]}}